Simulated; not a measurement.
{"subject": "A step of wet etching: the Ge–Si bond of Ge(SiH₃)(OH)₂–SiH₃, attacked in water by HF₂⁻, with 4 further water molecules", "context": "The cluster is a free molecule that stands for one site of SiGe, with no lattice to hold it. The etchant is met in buffered and dilute HF. Clusters and etchants are crossed systematically, so this needn't be a workable etch, and one step's rate isn't a film's etch rate.", "cluster_smiles": "[OH][Ge:1]([OH])([SiH3])[SiH3:2]", "etchant_smiles": "[F-:3].F", "numbered_atoms": "1 is the centre, 2 leaves it, and 3 or an atom like it attacks. Protons on N, O, S and halogens are free to move, so the names are of the starting forms.", "total_charge": -1, "method": {"search": "A learned potential (OrbMol-v2), with a correction for the solvent that we fitted to DFT, searched at random for the complexes, intermediates and saddles, with protons passing directly or by way of the other molecules. It kept only paths on which the named etchant breaks the named bond, though a water may bind the centre too, and which leave the cluster's other bonds whole. So an attack by another of the molecules, on another bond or on a capping group may be faster. Most of that search ran on a quicker network that we taught to copy the potential, which then refined the lowest. All structures are closed shells, so no path by way of radicals, or of the solid's own electrons and holes, was searched.", "structures_and_vibrations": "B3LYP-D4 in PySCF, in a C-PCM continuum of water with SMD's radii (but at least 2 Å for metals), then converged the lowest candidates, followed each saddle downhill to both its ends by relaxations in short steps, and gave the vibrations, by differences of its forces. Its basis is def2-SVP on H to F, and def2-TZVP on heavier atoms without the main groups' f functions, with diffuse functions on N, chalcogens and halogens. Every structure, vibration and energy here is from DFT or beyond. ", "energies": "Final energies are single points by PySCF, in the def2-TZVPD basis with density fitting, in SMD's continuum of water at 25 °C, with SMD18's radii for Br and I and at least 2 Å for each metal. Elements past Kr have def2's scalar-relativistic core potentials, and there is no other relativity, no spin–orbit coupling and no counterpoise correction. The second continuum is C-PCM, with 1.2 times the van der Waals radii (1.32 Å for H, and at least 2.4 Å for metals) and no surface tensions. The values in a vacuum are on the same structures. There most ions with two or more negative charges don't bind their last electrons, which only the basis holds in. CCSD(T) is a composite estimate of its basis limit in a vacuum, with ωB97M-V's solvation energy added: Hartree–Fock in quadruple zeta, MP2's correlation extrapolated from triple and quadruple zeta (both by PySCF), and Psi4's DLPNO-CCSD(T) less its local MP2 in triple zeta, with its normal cut-offs, but for a tight one on pairs and looser ones on triples. The bases are jun-cc-pV(n+d)Z for H, B to F and Al to Cl, cc-pwCVnZ for the d block, and aug-cc-pwCVnZ less its highest diffuse shell for the heavier p block, with core potentials from Cu on. The d block's outer cores and the heavier p block's d shells are correlated, and other cores are frozen. On 14 small reactions of ours, the local approximation was 0.014 eV (0.6% of their mean size) from canonical CCSD(T) on average, and at most 0.04 eV (3%), and bound every complex a little too weakly.", "charges_and_bond_orders": "Charges, Wiberg's bond orders (both in intrinsic atomic orbitals) and frontier levels are ωB97M-V's in SMD. Atoms are numbered by their lines in that point's own structure, and angles are in degrees.", "free_energies": "A free energy adds to each method's energy the zero-point and thermal terms of a rigid rotor and harmonic oscillator, with Grimme's free-rotor entropy for soft modes, at 1 mol/L. Each state is the lowest arrangement that was found for it, with no symmetry number or entropy of conformers, so values are for one bond. Changes of conformer and of hydrogen bonds, the moves of protons away from an intermediate's centre or within the reactants' and products' complexes, and a metal's uptake of water are all taken to be fast.", "barriers_and_rates": "The barrier is the largest rise in free energy along the path, from the separate reactants, their complex, or any intermediate that is reached before that rise's top. B3LYP-D4, with estimated thermal terms, judges which minima off the path are so reached. But where such a minimum seemed deep enough to raise the barrier, and its way in lay within about 30 kJ/mol of that top, ωB97M-V at 25 °C settles it for all methods. Every method's barrier is along the path that is lowest by ωB97M-V, which needn't be its own lowest. Rates are Eyring's, with no tunnelling or recrossing. The continuum is that of pure water at 25 °C at every temperature, which is a rough stand-in for a hot or concentrated bath, and its own entropy is counted in the energy. Bringing molecules together costs a gas's entropy here, so a barrier from the separate reactants probably grows too fast with temperature, by roughly 15 kJ/mol in 100 K, and these rates give no reliable activation energy."}, "known_errors": "These calculations missed their check against measurements, in every method. On 31 measured rates of molecules in water, ωB97M-V's barriers are 13 kJ/mol (17%) off on average, which is over a hundredfold in rate. It orders 49 of 53 clearly different pairs of molecules' rates rightly, but its differences are about as far off as the measured ones are large. Against 19 etch rates of Si, Ge and their compounds, each taken as one site's barrier, it's 27 kJ/mol (30%) off, and orders only 16 of 21 clear pairs rightly, so it doesn't predict selectivities. Its 22 activation energies are 30 kJ/mol (51%) too low on average. No molecule tested an oxidation, fluoride's attack on Si, or any bond of Si or Ge but Si–O, and nothing tested HfO₂, ZrO₂, a low-k film or any III–V compound but AlN. For bonds of Ge, ωB97M-V rightly makes SiGe slower than Si in TMAH, but with a barrier 40 kJ/mol (46%) too high. That of Ge in H₂O₂ is 57 (83%) too high, which wrongly makes it slower than Si there, though it really etches far faster. In our own tests, three new searches in place of the one, with an earlier and less thorough way of following them up, moved 102 barriers by 4 kJ/mol (6%) on average, 13 of them by over 10, and by at most 26. Converging and vibrating the structures again in a triple-zeta basis on every atom moved 21 smaller cases' barriers by 1.2 kJ/mol (1.4%) on average, and by at most 4. The forces leave out the grid's response. Adding it, on a finer grid, moved 34 structures' free energies by 0.3 kJ/mol on average (0.4% of a typical barrier), and by at most 3.", "separate_reactants": {"about": "The zero of every level is the cluster alone at 1 mol/L, and the etchant together with its waters at 1 mol/L, each in the continuum. The etchant's waters are arranged as in a further search, for forms with fewer hydrogen bonds, whose softer vibrations lower the free energy. ", "cluster": {"centre": "Ge2", "centre's_charge": 0.85, "centre's_neighbours": [{"atoms": "Ge2–Si5", "group": "SiH₃, which leaves", "length_ang": 2.409, "bond_order": 0.93, "charge": 0.41}, {"atoms": "Ge2–O1", "group": "OH", "length_ang": 1.83, "bond_order": 0.74, "charge": -0.89, "hydrogen_bonds_accepted": 0, "angle_from_the_leaving_atom": 109}, {"atoms": "Ge2–O3", "group": "OH", "length_ang": 1.83, "bond_order": 0.74, "charge": -0.89, "hydrogen_bonds_accepted": 0, "angle_from_the_leaving_atom": 110}, {"atoms": "Ge2–Si4", "group": "SiH₃", "length_ang": 2.398, "bond_order": 0.96, "charge": 0.44, "angle_from_the_leaving_atom": 123}], "highest_filled_eV": -9.511, "lowest_empty_eV": 0.824}, "etchant_with_its_waters": {"molecules": "HF₂⁻ + 4 H₂O", "highest_filled_eV": -11.241, "imaginary_modes_counted_as_real_per_cm": ["29i", "7i"]}}, "mechanism": "direct: no adduct of the new group was found to lie on the path", "lowest_path_found": [{"point": "the reactants' complex", "molecules": "GeSi₂H₈O₂ + HF₂⁻ + 4 H₂O", "free_energy_at_25_C_kJ_per_mol": {"ωB97M-V": 21.4, "PBE0-D3(BJ)": 14.9, "r²SCAN-D4": 7.1, "LC-ωPBE-D3(BJ)": 26.8, "ωB97M-V in C-PCM": 13.2}, "energy_without_thermal_terms_by_ωB97M-V_kJ_per_mol": -64.0, "centre": "Ge2", "centre's_charge": 0.83, "centre's_neighbours": [{"atoms": "Ge2–Si5", "group": "SiH₃, which leaves", "length_ang": 2.398, "bond_order": 0.96, "charge": 0.44}, {"atoms": "Ge2–O1", "group": "OH", "length_ang": 1.827, "bond_order": 0.75, "charge": -0.86, "hydrogen_bonds_accepted": 1, "angle_from_the_leaving_atom": 105}, {"atoms": "Ge2–O3", "group": "OH", "length_ang": 1.829, "bond_order": 0.74, "charge": -0.86, "hydrogen_bonds_accepted": 1, "angle_from_the_leaving_atom": 104}, {"atoms": "Ge2–Si4", "group": "SiH₃", "length_ang": 2.407, "bond_order": 0.93, "charge": 0.41, "angle_from_the_leaving_atom": 124}]}, {"point": "saddle 1", "what": "Between the two ends of its descents, Ge2–F6 forms and Ge2–Si5 breaks.", "unstable_mode_per_cm": "32i", "that_mode_mostly_changes": ["Ge2–Si5"], "free_energy_at_25_C_kJ_per_mol": {"ωB97M-V": 140.2, "PBE0-D3(BJ)": 136.3, "r²SCAN-D4": 130.2, "LC-ωPBE-D3(BJ)": 157.7, "ωB97M-V in C-PCM": 127.6}, "energy_without_thermal_terms_by_ωB97M-V_kJ_per_mol": 70.5, "centre": "Ge2", "centre's_charge": 1.33, "centre's_neighbours": [{"atoms": "Ge2–Si5", "group": "SiH₃, which leaves", "length_ang": 3.673, "bond_order": 0.07, "charge": -0.29}, {"atoms": "Ge2–O1", "group": "OH", "length_ang": 1.801, "bond_order": 0.75, "charge": -0.85, "hydrogen_bonds_accepted": 1, "angle_from_the_leaving_atom": 65}, {"atoms": "Ge2–O3", "group": "OH", "length_ang": 1.777, "bond_order": 0.83, "charge": -0.89, "hydrogen_bonds_accepted": 0, "angle_from_the_leaving_atom": 97}, {"atoms": "Ge2–Si4", "group": "SiH₃", "length_ang": 2.385, "bond_order": 0.92, "charge": 0.44, "angle_from_the_leaving_atom": 73}, {"atoms": "Ge2–F6", "group": "F", "length_ang": 1.818, "bond_order": 0.55, "charge": -0.58, "hydrogen_bonds_accepted": 1, "angle_from_the_leaving_atom": 158}], "other_imaginary_modes_counted_as_real_per_cm": ["9i"]}, {"point": "intermediate 1", "what": "an intermediate with the bond broken and a new group on the centre", "molecules": "GeSiH₅O₂F + SiH₃⁻ + HF + 4 H₂O", "free_energy_at_25_C_kJ_per_mol": {"ωB97M-V": 132.6, "PBE0-D3(BJ)": 124.3, "r²SCAN-D4": 118.6, "LC-ωPBE-D3(BJ)": 145.2, "ωB97M-V in C-PCM": 121.8}, "energy_without_thermal_terms_by_ωB97M-V_kJ_per_mol": 60.3, "centre": "Ge2", "centre's_charge": 1.37, "centre's_neighbours": [{"atoms": "Ge2–Si5", "group": "SiH₃, which leaves", "length_ang": 4.149, "bond_order": 0, "charge": -0.28}, {"atoms": "Ge2–O1", "group": "OH", "length_ang": 1.791, "bond_order": 0.77, "charge": -0.85, "hydrogen_bonds_accepted": 1, "angle_from_the_leaving_atom": 132}, {"atoms": "Ge2–O3", "group": "OH", "length_ang": 1.793, "bond_order": 0.76, "charge": -0.84, "hydrogen_bonds_accepted": 1, "angle_from_the_leaving_atom": 51}, {"atoms": "Ge2–Si4", "group": "SiH₃", "length_ang": 2.395, "bond_order": 0.91, "charge": 0.42, "angle_from_the_leaving_atom": 66}, {"atoms": "Ge2–F6", "group": "F", "length_ang": 1.788, "bond_order": 0.61, "charge": -0.59, "hydrogen_bonds_accepted": 0, "angle_from_the_leaving_atom": 126}]}, {"point": "saddle 2", "what": "Between the two ends of its descents, H12 moves from O1 to Si5 and H27 moves from O11 to O1.", "unstable_mode_per_cm": "894i", "that_mode_mostly_changes": ["O1–H12", "Si5–H12"], "free_energy_at_25_C_kJ_per_mol": {"ωB97M-V": 141.5, "PBE0-D3(BJ)": 132.4, "r²SCAN-D4": 115.3, "LC-ωPBE-D3(BJ)": 153.8, "ωB97M-V in C-PCM": 136.7}, "energy_without_thermal_terms_by_ωB97M-V_kJ_per_mol": 74.1, "centre": "Ge2", "centre's_charge": 1.33, "centre's_neighbours": [{"atoms": "Ge2–Si5", "group": "SiH₃, which leaves", "length_ang": 4.097, "bond_order": 0, "charge": -0.09}, {"atoms": "Ge2–O1", "group": "OH", "length_ang": 1.78, "bond_order": 0.8, "charge": -0.85, "hydrogen_bonds_accepted": 2, "angle_from_the_leaving_atom": 45}, {"atoms": "Ge2–O3", "group": "OH", "length_ang": 1.781, "bond_order": 0.83, "charge": -0.89, "hydrogen_bonds_accepted": 0, "angle_from_the_leaving_atom": 135}, {"atoms": "Ge2–Si4", "group": "SiH₃", "length_ang": 2.39, "bond_order": 0.92, "charge": 0.44, "angle_from_the_leaving_atom": 73}, {"atoms": "Ge2–F6", "group": "F", "length_ang": 1.816, "bond_order": 0.56, "charge": -0.59, "hydrogen_bonds_accepted": 1, "angle_from_the_leaving_atom": 118}], "other_changing_bonds": [{"atoms": "O1–H12", "length_ang": 1.161, "bond_order": 0.46}, {"atoms": "O1–H27", "length_ang": 1.568, "bond_order": 0.17}, {"atoms": "Si5–H12", "length_ang": 1.929, "bond_order": 0.45}, {"atoms": "O11–H27", "length_ang": 1.024, "bond_order": 0.66}]}, {"point": "the products' complex", "molecules": "GeSiH₅O₂F₂⁻ + SiH₄ + 4 H₂O", "free_energy_at_25_C_kJ_per_mol": {"ωB97M-V": -20.9, "PBE0-D3(BJ)": 5.5, "r²SCAN-D4": -18.0, "LC-ωPBE-D3(BJ)": -4.5, "ωB97M-V in C-PCM": -26.5}, "energy_without_thermal_terms_by_ωB97M-V_kJ_per_mol": -92.7, "centre": "Ge2", "centre's_charge": 1.38, "centre's_neighbours": [{"atoms": "Ge2–Si5", "group": "SiH₄, which leaves", "length_ang": 4.331, "bond_order": 0, "charge": 0.58}, {"atoms": "Ge2–O1", "group": "OH", "length_ang": 1.817, "bond_order": 0.73, "charge": -0.89, "hydrogen_bonds_accepted": 0}, {"atoms": "Ge2–O3", "group": "OH", "length_ang": 1.816, "bond_order": 0.71, "charge": -0.86, "hydrogen_bonds_accepted": 1}, {"atoms": "Ge2–Si4", "group": "SiH₃", "length_ang": 2.389, "bond_order": 0.9, "charge": 0.37}, {"atoms": "Ge2–F6", "group": "F", "length_ang": 1.938, "bond_order": 0.4, "charge": -0.62, "hydrogen_bonds_accepted": 1}, {"atoms": "Ge2–F7", "group": "F", "length_ang": 1.913, "bond_order": 0.44, "charge": -0.68, "hydrogen_bonds_accepted": 0}]}], "barrier": {"at_25_C_kJ_per_mol": {"ωB97M-V": 141.5, "PBE0-D3(BJ)": 136.3, "r²SCAN-D4": 130.2, "LC-ωPBE-D3(BJ)": 157.7, "ωB97M-V in C-PCM": 136.7}, "range_over_the_methods_kJ_per_mol": 27.5, "that_range_as_percent_of_ωB97M-V's_barrier": 19, "by_ωB97M-V_it_runs": "from the separate reactants to saddle 2", "its_parts_by_ωB97M-V_kJ_per_mol": {"energy_in_a_vacuum": -3.2, "the_continuum": 77.3, "zero_point_energy": 0.6, "thermal_enthalpy": -8.6, "minus_T_times_entropy": 75.4}, "the_same_rise_by_the_structures'_B3LYP-D4_kJ_per_mol": 140.5}, "rates": [{"celsius": 25, "barrier_by_ωB97M-V_kJ_per_mol": 141.5, "log10_of_the_rate_per_second_with_1_mol_per_L_of_etchant": {"ωB97M-V": -12.0, "PBE0-D3(BJ)": -11.1, "r²SCAN-D4": -10.0, "LC-ωPBE-D3(BJ)": -14.8, "ωB97M-V in C-PCM": -11.2}, "log10_of_the_dilute_rate_constant_from_the_separate_reactants_by_ωB97M-V_L_per_mol_s": -12.0}, {"celsius": 80, "barrier_by_ωB97M-V_kJ_per_mol": 154.9, "log10_of_the_rate_per_second_with_1_mol_per_L_of_etchant": {"ωB97M-V": -10.0, "PBE0-D3(BJ)": -9.1, "r²SCAN-D4": -8.2, "LC-ωPBE-D3(BJ)": -12.3, "ωB97M-V in C-PCM": -9.3}}], "another_path": {"mechanism": "associative: the centre takes a new group, and the bond breaks afterwards", "points": ["the reactants' complex", {"point": "saddle 3", "what": "Between the two ends of its descents, Ge2–F6 forms.", "unstable_mode_per_cm": "48i", "that_mode_mostly_changes": ["Ge2–F6"], "free_energy_at_25_C_kJ_per_mol": {"ωB97M-V": 62.0, "PBE0-D3(BJ)": 57.3, "r²SCAN-D4": 53.3, "LC-ωPBE-D3(BJ)": 62.3, "ωB97M-V in C-PCM": 50.7}, "energy_without_thermal_terms_by_ωB97M-V_kJ_per_mol": -18.4, "centre": "Ge2", "centre's_charge": 0.85, "centre's_neighbours": [{"atoms": "Ge2–Si5", "group": "SiH₃, which leaves", "length_ang": 2.403, "bond_order": 0.94, "charge": 0.41}, {"atoms": "Ge2–O1", "group": "OH", "length_ang": 1.843, "bond_order": 0.72, "charge": -0.85, "hydrogen_bonds_accepted": 1, "angle_from_the_leaving_atom": 102}, {"atoms": "Ge2–O3", "group": "OH", "length_ang": 1.838, "bond_order": 0.7, "charge": -0.86, "hydrogen_bonds_accepted": 1, "angle_from_the_leaving_atom": 112}, {"atoms": "Ge2–Si4", "group": "SiH₃", "length_ang": 2.4, "bond_order": 0.94, "charge": 0.43, "angle_from_the_leaving_atom": 121}, {"atoms": "Ge2–F6", "group": "F", "length_ang": 2.785, "bond_order": 0.07, "charge": -0.74, "hydrogen_bonds_accepted": 2, "angle_from_the_leaving_atom": 87}]}, {"point": "intermediate 2", "what": "an adduct", "molecules": "GeSi₂H₈O₂F⁻ + HF + 4 H₂O", "free_energy_at_25_C_kJ_per_mol": {"ωB97M-V": 43.7, "PBE0-D3(BJ)": 44.8, "r²SCAN-D4": 35.7, "LC-ωPBE-D3(BJ)": 49.3, "ωB97M-V in C-PCM": 30.6}, "energy_without_thermal_terms_by_ωB97M-V_kJ_per_mol": -29.2, "centre": "Ge2", "centre's_charge": 0.88, "centre's_neighbours": [{"atoms": "Ge2–Si5", "group": "SiH₃, which leaves", "length_ang": 2.394, "bond_order": 0.94, "charge": 0.41}, {"atoms": "Ge2–O1", "group": "OH", "length_ang": 1.833, "bond_order": 0.72, "charge": -0.85, "hydrogen_bonds_accepted": 1, "angle_from_the_leaving_atom": 116}, {"atoms": "Ge2–O3", "group": "OH", "length_ang": 1.998, "bond_order": 0.47, "charge": -0.83, "hydrogen_bonds_accepted": 1, "angle_from_the_leaving_atom": 94}, {"atoms": "Ge2–Si4", "group": "SiH₃", "length_ang": 2.394, "bond_order": 0.94, "charge": 0.41, "angle_from_the_leaving_atom": 128}, {"atoms": "Ge2–F6", "group": "F", "length_ang": 2.061, "bond_order": 0.32, "charge": -0.67, "hydrogen_bonds_accepted": 1, "angle_from_the_leaving_atom": 84}]}, {"point": "saddle 4", "what": "Between the two ends of its descents, Ge2–Si5 breaks.", "unstable_mode_per_cm": "76i", "that_mode_mostly_changes": ["Ge2–Si5"], "free_energy_at_25_C_kJ_per_mol": {"ωB97M-V": 143.4, "PBE0-D3(BJ)": 140.8, "r²SCAN-D4": 134.6, "LC-ωPBE-D3(BJ)": 162.0, "ωB97M-V in C-PCM": 131.0}, "energy_without_thermal_terms_by_ωB97M-V_kJ_per_mol": 69.8, "centre": "Ge2", "centre's_charge": 1.3, "centre's_neighbours": [{"atoms": "Ge2–Si5", "group": "SiH₃, which leaves", "length_ang": 3.399, "bond_order": 0.16, "charge": -0.28}, {"atoms": "Ge2–O1", "group": "OH", "length_ang": 1.807, "bond_order": 0.74, "charge": -0.84, "hydrogen_bonds_accepted": 1, "angle_from_the_leaving_atom": 75}, {"atoms": "Ge2–O3", "group": "OH", "length_ang": 1.793, "bond_order": 0.79, "charge": -0.9, "hydrogen_bonds_accepted": 0, "angle_from_the_leaving_atom": 177}, {"atoms": "Ge2–Si4", "group": "SiH₃", "length_ang": 2.378, "bond_order": 0.93, "charge": 0.44, "angle_from_the_leaving_atom": 74}, {"atoms": "Ge2–F6", "group": "F", "length_ang": 1.819, "bond_order": 0.54, "charge": -0.58, "hydrogen_bonds_accepted": 1, "angle_from_the_leaving_atom": 79}]}, "intermediate 1", "saddle 2", "the products' complex"], "barrier_at_25_C_kJ_per_mol": {"ωB97M-V": 143.4, "PBE0-D3(BJ)": 140.8, "r²SCAN-D4": 134.6, "LC-ωPBE-D3(BJ)": 162.0, "ωB97M-V in C-PCM": 136.7}}, "other_minima": [{"point": "intermediate 3", "what": "an adduct", "molecules": "GeSi₂H₉O₂F + F⁻ + 4 H₂O", "free_energy_at_25_C_kJ_per_mol": {"ωB97M-V": 36.6, "PBE0-D3(BJ)": 39.5, "r²SCAN-D4": 29.9, "LC-ωPBE-D3(BJ)": 44.4, "ωB97M-V in C-PCM": 26.6}, "energy_without_thermal_terms_by_ωB97M-V_kJ_per_mol": -49.9, "centre": "Ge2", "centre's_charge": 0.89, "centre's_neighbours": [{"atoms": "Ge2–Si5", "group": "SiH₃, which leaves", "length_ang": 2.401, "bond_order": 0.94, "charge": 0.42}, {"atoms": "Ge2–O1", "group": "OH", "length_ang": 1.837, "bond_order": 0.71, "charge": -0.84, "hydrogen_bonds_accepted": 1, "angle_from_the_leaving_atom": 115}, {"atoms": "Ge2–O3", "group": "OH₂", "length_ang": 2.308, "bond_order": 0.25, "charge": -0.76, "hydrogen_bonds_accepted": 0, "angle_from_the_leaving_atom": 87}, {"atoms": "Ge2–Si4", "group": "SiH₃", "length_ang": 2.397, "bond_order": 0.94, "charge": 0.43, "angle_from_the_leaving_atom": 129}, {"atoms": "Ge2–F6", "group": "F", "length_ang": 1.89, "bond_order": 0.47, "charge": -0.66, "hydrogen_bonds_accepted": 0, "angle_from_the_leaving_atom": 95}]}], "net_reaction": {"about": "That bond's reaction with the neutral reagent, between separate molecules in the continuum with no explicit water, each at 1 mol/L but for water, which is pure. Against eight measured equilibria, ωB97M-V's net reactions are 28 kJ/mol (109%) too favourable for the four in which HF replaces a borate's OH, and 6 (47%) off on average for the rest. Against the NBS tables (Wagman et al., J. Phys. Chem. Ref. Data 11, Suppl. 2, 1982), ωB97M-V in SMD hydrates a lone HF 14 kJ/mol (43%) too weakly, and a water 4 kJ/mol (16%) too strongly, which by itself makes the side with HF too high.", "smiles": "F + [OH][Ge]([OH])([SiH3])[SiH3] >> [OH][Ge]([OH])([F])[SiH3] + [SiH4]", "free_energy_at_25_C_kJ_per_mol": {"ωB97M-V": -73.9, "PBE0-D3(BJ)": -56.6, "r²SCAN-D4": -72.8, "LC-ωPBE-D3(BJ)": -64.5, "CCSD(T)": -65.0, "ωB97M-V in C-PCM": -73.4}, "energy_without_thermal_terms_by_ωB97M-V_kJ_per_mol": -66.2}, "other_saddles_or_held_points": {"about": "These are the structures' own B3LYP-D4 energies, with no thermal terms, above the reactants' complex. None is on the paths above.", "list": [{"between": ["the reactants' complex", "intermediate 3"], "is_a_saddle": true, "energy_kJ_per_mol": 48.8, "changing_bonds_ang": ["Ge–F 2.77", "O–H 1.37", "F–H 1.03"]}, {"between": ["the reactants' complex", "an adduct"], "is_a_saddle": true, "energy_kJ_per_mol": 69.7, "changing_bonds_ang": ["Ge–O 2.60", "O–H 1.15", "F–H 1.20"]}, {"between": ["an adduct", "a side reaction's product"], "is_a_saddle": true, "energy_kJ_per_mol": 70.9, "changing_bonds_ang": ["Ge–O 2.49", "F–H 1.33", "O–H 1.15", "O–H 1.28", "O–H 1.07"]}, {"between": ["intermediate 3", "intermediate 1"], "is_a_saddle": true, "energy_kJ_per_mol": 153.0, "changing_bonds_ang": ["O–H 1.36", "Ge–Si 3.63", "F–H 1.04"]}]}, "starts_in_the_search": 8462, "series": ["Ge–SiH₃, with OH or SiH₃ on the centre, in which what changes is the number of SiH₃ groups on the centre", "Ge(SiH₃)–SiH₃, with H or OH on the centre, in which what changes is the number of OH groups on the centre", "Ge(SiH₃)–SiH₃, with OH or F on the centre, in which what changes is the number of F groups on the centre", "M(OH)₂ with two M′H₃ groups, one of which leaves, in which what changes is the elements M and M′", "Ge(SiH₃)(OH)₂–SiH₃ with each etchant"], "structures_ang": {"the separate cluster": ["O -0.869 -1.745 0.795", "Ge -0.064 -0.153 0.389", "O 0.074 0.758 1.970", "Si 2.197 -0.765 -0.128", "Si -1.464 1.079 -1.136", "H -1.830 -1.659 0.901", "H -0.764 1.171 2.234", "H 2.761 -1.532 1.010", "H 2.994 0.466 -0.354", "H 2.204 -1.599 -1.355", "H -0.835 2.392 -1.423", "H -1.609 0.303 -2.392", "H -2.795 1.282 -0.510"], "the reactants' complex": ["O -0.209 -0.781 1.390", "Ge -1.395 -1.041 0.025", "O -0.916 0.111 -1.312", "Si -1.114 -3.289 -0.786", "Si -3.471 -0.169 0.849", "F 2.345 1.954 -1.576", "F 1.663 -0.171 -2.093", "O -0.211 2.700 -0.667", "O 0.289 1.880 1.961", "O 2.936 1.495 1.107", "O 2.323 -1.155 0.403", "H 0.712 -1.007 1.095", "H -0.016 -0.084 -1.666", "H -2.030 -3.525 -1.929", "H -1.420 -4.249 0.305", "H 0.293 -3.463 -1.227", "H -3.264 1.249 1.236", "H -4.501 -0.259 -0.214", "H -3.900 -0.959 2.030", "H 2.024 0.919 -1.849", "H 0.707 2.626 -0.998", "H -0.592 1.817 -0.892", "H 0.057 2.283 1.093", "H 0.049 0.931 1.838", "H 2.052 1.678 1.504", "H 2.825 1.757 0.170", "H 2.108 -0.955 -0.534", "H 2.656 -0.290 0.739"], "saddle 1": ["O 0.201 0.959 -0.762", "Ge -1.057 0.719 0.503", "O -1.617 -0.967 0.579", "Si -2.813 2.313 0.755", "Si -2.345 1.441 -2.860", "F 0.046 0.840 1.943", "F 2.186 -2.888 2.052", "O 3.342 -1.227 0.821", "O 2.778 1.131 1.990", "O 1.760 -1.236 -1.340", "O 0.208 -2.972 0.205", "H -0.353 1.179 -1.570", "H -0.920 -1.659 0.439", "H -3.116 2.441 2.203", "H -3.992 1.812 0.017", "H -2.315 3.592 0.208", "H -3.515 0.464 -2.820", "H -3.163 2.722 -2.984", "H -2.004 1.278 -4.338", "H 2.732 -2.124 1.519", "H 3.187 -0.341 1.251", "H 2.830 -1.191 -0.040", "H 3.042 1.890 1.447", "H 1.799 1.123 1.957", "H 1.191 -1.955 -0.990", "H 1.219 -0.424 -1.185", "H -0.170 -3.852 0.060", "H 0.859 -3.069 0.938"], "intermediate 1": ["O -1.652 -1.023 1.174", "Ge -1.005 0.644 1.259", "O -0.840 1.281 -0.409", "Si 0.844 1.011 2.738", "Si 2.262 2.431 -0.573", "F -2.486 1.485 1.804", "F 0.279 -1.505 -3.062", "O 1.801 -1.026 -0.828", "O -1.655 -0.275 -2.442", "O -3.236 -1.813 -0.900", "O 0.497 -2.611 0.952", "H -0.898 -1.678 1.137", "H 0.121 1.575 -0.547", "H 1.935 0.118 2.299", "H 0.378 0.656 4.101", "H 1.218 2.439 2.656", "H 2.071 3.858 -0.080", "H 2.926 2.751 -1.905", "H 3.521 2.104 0.218", "H 1.023 -2.028 0.344", "H 1.307 -1.187 -1.661", "H 1.721 -0.057 -0.678", "H -1.354 0.344 -1.721", "H -2.303 -0.876 -1.981", "H -2.745 -1.527 -0.089", "H -4.137 -1.474 -0.785", "H 1.008 -2.650 1.774", "H -0.601 -0.968 -2.793"], "saddle 2": ["O -0.364 0.297 0.000", "Ge -0.379 -0.475 -1.604", "O -0.430 -2.247 -1.429", "Si -1.923 0.389 -3.212", "Si -2.337 2.670 0.145", "F 1.309 -0.193 -2.210", "F 0.999 -3.015 0.677", "O 1.590 -0.136 3.415", "O 2.219 0.881 0.992", "O 3.009 -1.496 -0.274", "O -0.186 -1.375 1.961", "H -1.105 1.188 0.064", "H 0.107 -2.578 -0.662", "H -3.286 0.123 -2.702", "H -1.683 -0.307 -4.497", "H -1.661 1.841 -3.328", "H -3.622 2.580 -0.655", "H -2.903 3.046 1.500", "H -1.841 4.026 -0.317", "H 1.226 0.542 4.006", "H 1.909 0.353 2.608", "H 0.453 -0.936 2.616", "H 1.308 0.824 0.623", "H 2.645 0.078 0.612", "H 2.316 -2.097 0.091", "H 2.611 -1.154 -1.095", "H -0.340 -0.676 1.228", "H 0.358 -2.151 1.446"], "the products' complex": ["O -0.263 2.438 1.887", "Ge 0.412 0.850 1.316", "O -0.345 -0.586 2.129", "Si 2.171 0.634 -0.285", "Si -0.749 2.992 -2.265", "F -0.995 0.874 -0.017", "F 1.697 0.899 2.732", "O 0.938 -2.958 -0.930", "O -2.455 -2.005 0.957", "O -1.297 -1.310 -1.447", "O 1.299 -2.747 1.858", "H 0.258 2.733 2.651", "H -0.826 1.644 -2.874", "H 3.078 -0.454 0.156", "H 2.926 1.913 -0.303", "H 1.661 0.343 -1.644", "H -0.636 3.995 -3.359", "H 0.451 3.107 -1.405", "H -1.975 3.285 -1.487", "H -1.136 -0.944 1.662", "H 0.176 -2.375 -1.129", "H 1.070 -2.883 0.041", "H -2.206 -1.866 0.015", "H -3.332 -1.603 1.044", "H -1.167 -0.416 -1.044", "H -1.682 -1.162 -2.323", "H 0.727 -1.955 2.028", "H 2.201 -2.442 2.038"], "saddle 3": ["O -2.074 1.901 0.277", "Ge -0.692 1.275 -0.771", "O 0.669 1.243 0.464", "Si -0.109 2.861 -2.476", "Si -1.464 -0.928 -1.340", "F 1.811 0.462 -1.682", "F 1.675 -0.097 4.367", "O 1.257 -2.834 1.152", "O 2.115 -2.015 -1.285", "O -2.395 0.052 2.363", "O 0.396 -0.579 2.368", "H -1.942 2.820 0.560", "H 1.419 0.965 -0.124", "H 1.146 3.555 -2.097", "H -1.192 3.869 -2.624", "H 0.066 2.158 -3.770", "H -2.936 -0.868 -1.538", "H -1.155 -1.886 -0.252", "H -0.824 -1.372 -2.601", "H 1.149 -0.298 3.522", "H 1.547 -2.545 0.244", "H 0.502 -3.422 0.996", "H 1.650 -2.476 -1.999", "H 1.982 -1.027 -1.470", "H -2.349 0.754 1.676", "H -1.470 -0.260 2.432", "H 0.527 0.122 1.662", "H 0.690 -1.431 1.944"], "intermediate 2": ["O 0.614 -0.781 -0.920", "Ge 0.374 1.008 -0.602", "O 2.361 1.209 -0.633", "Si -0.157 2.292 -2.551", "Si 0.188 1.667 1.692", "F -1.660 0.701 -0.472", "F 3.243 3.386 -0.267", "O 1.392 -2.071 1.309", "O -1.001 -2.342 2.598", "O -2.744 -1.439 0.623", "O -1.555 -2.416 -1.634", "H -0.204 -1.254 -1.200", "H 2.750 0.850 -1.445", "H -0.994 3.457 -2.164", "H 1.062 2.793 -3.240", "H -0.927 1.445 -3.499", "H -0.458 0.575 2.463", "H 1.504 1.976 2.308", "H -0.669 2.878 1.777", "H 2.850 2.416 -0.441", "H 1.146 -1.623 0.454", "H 1.801 -2.910 1.051", "H -0.976 -1.693 3.317", "H -0.115 -2.265 2.160", "H -2.146 -1.732 1.350", "H -2.361 -0.584 0.302", "H -2.062 -2.213 -0.807", "H -1.255 -3.332 -1.530"], "saddle 4": ["O 0.218 0.561 -1.564", "Ge -1.320 -0.022 -0.815", "O -1.294 -1.769 -1.216", "Si -3.459 0.881 -1.326", "Si -1.172 3.287 -0.055", "F -0.972 -0.104 0.969", "F 1.716 -2.883 1.983", "O 2.807 -0.842 1.470", "O 1.151 1.161 2.168", "O 2.489 -0.950 -1.189", "O 0.982 -3.225 -0.603", "H 0.227 1.526 -1.379", "H -0.461 -2.247 -0.986", "H -3.937 1.614 -0.135", "H -4.405 -0.220 -1.660", "H -3.275 1.767 -2.495", "H -1.679 3.265 1.381", "H 0.025 4.206 0.169", "H -2.133 4.339 -0.597", "H 2.213 -1.948 1.782", "H 2.239 -0.086 1.785", "H 2.757 -0.807 0.470", "H 0.320 0.811 1.784", "H 0.971 1.262 3.115", "H 2.066 -1.836 -1.153", "H 1.727 -0.345 -1.352", "H 0.999 -4.146 -0.905", "H 1.198 -3.248 0.357"], "intermediate 3": ["O -0.505 -0.073 -1.823", "Ge -1.253 1.355 -0.943", "O 0.295 0.824 0.684", "Si 0.041 3.367 -1.093", "Si -2.960 0.777 0.643", "F -2.451 1.679 -2.369", "F 2.602 -2.397 -0.299", "O 0.007 -2.495 -0.608", "O 2.675 0.160 -0.374", "O -0.384 -1.544 1.866", "O 2.303 -2.451 2.324", "H -0.959 -0.184 -2.674", "H 1.181 0.588 0.287", "H -0.111 4.134 0.169", "H 1.469 3.010 -1.284", "H -0.421 4.198 -2.233", "H -4.142 1.639 0.395", "H -3.337 -0.644 0.436", "H -2.492 0.971 2.037", "H 1.001 -2.503 -0.538", "H -0.198 -1.650 -1.075", "H -0.360 -1.996 0.977", "H 2.696 0.432 -1.304", "H 2.679 -0.846 -0.389", "H 0.028 0.025 1.203", "H -1.245 -1.754 2.258", "H 1.371 -2.164 2.384", "H 2.470 -2.458 1.345"]}, "run_times": ["search by a learned potential (OrbMol-v2) plus a model of solvation (28 atoms): 622 s on 32 vCPUs (AMD EPYC).", "convergence of saddles, with the descents to their ends, by B3LYP-D4 in C-PCM water, in PySCF, 11 runs (28 atoms): 123 to 1,763 s each on 8 vCPUs (AMD EPYC, Intel Xeon).", "relaxation of the lowest candidates by B3LYP-D4 in C-PCM water, in PySCF, 7 runs (28 atoms): 46 to 921 s each on 8 vCPUs (AMD EPYC, Intel Xeon).", "vibrations by B3LYP-D4 in C-PCM water, in PySCF, 9 runs (28 atoms): 485 to 832 s each on 32 vCPUs (AMD EPYC, Intel Xeon).", "def2-TZVPD single points in PySCF, in four functionals in SMD water, and in ωB97M-V also in C-PCM and a vacuum, 11 runs (28 atoms): 533 to 1,290 s each on 8 vCPUs (AMD EPYC, Intel Xeon).", "search by a learned potential (OrbMol-v2) plus a model of solvation, 2 runs (13 to 15 atoms): 35 to 422 s each on 16 vCPUs (AMD EPYC).", "relaxation of the lowest candidates by B3LYP-D4 in C-PCM water, in PySCF, 5 runs (2 to 15 atoms): 12 to 178 s each on 4 vCPUs (AMD EPYC, Intel Xeon).", "vibrations by B3LYP-D4 in C-PCM water, in PySCF (13 atoms): 110 s on 16 vCPUs (Intel Xeon).", "vibrations by B3LYP-D4 in C-PCM water, in PySCF, 4 runs (2 to 15 atoms): 7 to 337 s each on 4 vCPUs (AMD EPYC).", "search by a learned potential (OrbMol-v2) plus a model of solvation, 3 runs (2 to 10 atoms): 11 to 65 s each on 4 vCPUs (AMD EPYC).", "def2-TZVPD single points in PySCF, in four functionals in SMD water, and in ωB97M-V also in C-PCM and a vacuum, 5 runs (2 to 15 atoms): 11 to 161 s each on 4 vCPUs (AMD EPYC)."]}